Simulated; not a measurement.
{"material": "amorphous H₃₉Si₂₂N₂₁C₁₈ at 2.007 g/cm³", "nominal_atomic_percent": {"C": 18.0, "H": 39.0, "N": 21.0, "Si": 22.0}, "how_its_cells_were_made": "Learned potentials (NEPs) cooled 6 melts of about 138 atoms (starting temperature 3400 to 4000 K) at 7.4 to 35 K/ps, at the stated density. Of several coolings of each, the amorphous one of lowest energy was annealed by the learned potential PET-MAD. The amorphous ones were 5 from NEP89 and 1 from the NEP fitted to PBEsol. VASP, in r²SCAN+rVV10 without spin, then relaxed each glass's atoms at 0 K. Springs hindered gas molecules from forming while it was hot. The density is an input. So fast a quench leaves far more dangling bonds than a real film has, and the composition may really crystallise or unmix.", "remarks": ["Some of these results are doubtful; see the notes after them."], "cell": "Number 2 of 6. One cell's values scatter about the glass's.", "atoms_in_the_cell": {"C": 25, "H": 55, "N": 29, "Si": 31}, "structure": {"method": "A learned potential's quench, last relaxed in r²SCAN+rVV10 by our DFT code.", "cubic_cell_side_angstrom": 11.054, "positions_angstrom": {"C": [[3.39, 8.91, 9.28], [5.47, 0.02, 9.68], [7.01, 4.51, 0.61], [7.19, 8.76, 8.48], [0.38, 0.27, 0.44], [6.36, 1.39, 1.05], [3.7, 10.42, 0.78], [1.41, 6.92, 4.25], [2.97, 7.32, 1.57], [2.62, 4.66, 3.12], [4.43, 4.3, 5.71], [1.02, 7.46, 7.42], [0.97, 5.94, 10.93], [6.85, 4.27, 4.14], [1.14, 4.33, 2.77], [6.98, 10.44, 4.4], [1.03, 0.5, 7.01], [7.61, 7.74, 3.29], [8.41, 7.66, 4.63], [6.23, 1.69, 2.54], [10.5, 2.05, 3.68], [4.99, 2.41, 3.12], [3.73, 3.87, 10.37], [10.98, 8.13, 1.92], [1.19, 4.42, 5.8]], "H": [[8.82, 1.35, 5.46], [10.29, 7.31, 2.12], [0.14, 11.03, 6.68], [0.24, 10.09, 5.21], [1.36, 8.64, 10.81], [4.92, 7.38, 3.67], [6.46, 4.63, 3.19], [7.04, 6.82, 3.11], [0.98, 2.46, 5.63], [7.57, 8.66, 9.5], [4.58, 3.39, 9.87], [1.85, 5.73, 10.31], [8.98, 10.07, 10.61], [7.81, 3.83, 3.91], [7.81, 8.11, 5.43], [2.38, 8.8, 8.89], [5.74, 5.47, 9.49], [5.63, 1.11, 9.61], [2.25, 3.69, 7.84], [1.21, 5.1, 6.65], [3.33, 4.14, 2.48], [6.96, 5.59, 0.72], [0.63, 8.29, 8.02], [4.79, 3.31, 2.52], [9.35, 6.5, 7.56], [6.05, 3.73, 7.66], [9.81, 10.28, 8.22], [1.77, 0.56, 6.22], [3.61, 6.74, 0.89], [7.54, 9.84, 5.13], [6.05, 2.23, 0.41], [9.32, 8.25, 4.58], [6.71, 4.04, 1.54], [10.81, 0.02, 1.31], [8.31, 7.8, 2.45], [3.38, 8.38, 10.23], [7.37, 9.47, 0.9], [7.71, 0.08, 3.97], [4.37, 3.98, 6.76], [10.44, 8.96, 1.45], [6.29, 4.19, 10.91], [0.26, 10.51, 10.78], [10.41, 1.01, 4.03], [6.29, 0.74, 3.04], [0.1, 6.01, 10.27], [1.44, 10.96, 7.83], [1.82, 6.96, 7.97], [3.62, 4.88, 9.96], [9.56, 4.69, 2.18], [9.82, 2.11, 2.81], [0.2, 6.75, 7.29], [9.84, 4.5, 9.17], [7.14, 2.21, 2.89], [3.99, 3.94, 0.37], [8.05, 8.61, 7.81]], "N": [[10.36, 1.7, 8.93], [8.63, 11.0, 10.4], [4.73, 9.06, 3.21], [9.14, 2.37, 0.27], [4.06, 0.23, 4.56], [7.66, 0.66, 7.85], [4.32, 8.24, 8.38], [8.8, 2.25, 5.93], [5.51, 7.33, 6.46], [0.34, 9.11, 5.0], [6.39, 5.94, 8.86], [1.74, 3.06, 8.44], [5.37, 10.24, 6.79], [0.83, 3.08, 11.04], [2.68, 1.11, 10.25], [6.03, 1.8, 5.86], [2.26, 1.45, 2.26], [7.05, 3.55, 7.76], [3.1, 8.87, 5.74], [9.76, 4.89, 4.68], [0.38, 3.16, 6.14], [8.65, 5.91, 7.13], [4.53, 6.48, 3.97], [9.86, 4.8, 1.21], [8.94, 4.7, 9.58], [6.45, 9.57, 1.31], [2.33, 2.37, 4.52], [6.94, 5.36, 5.1], [2.26, 9.5, 3.1]], "Si": [[0.41, 5.32, 4.29], [4.48, 8.73, 6.74], [9.11, 0.41, 8.81], [2.26, 2.77, 10.05], [2.8, 3.99, 4.92], [9.94, 3.17, 5.09], [1.17, 2.48, 3.16], [5.61, 0.19, 5.4], [5.57, 10.88, 0.53], [2.96, 6.42, 3.25], [5.91, 7.44, 8.19], [6.45, 9.24, 3.03], [2.21, 0.53, 0.81], [10.66, 1.86, 10.71], [7.78, 5.01, 8.34], [5.34, 5.97, 5.4], [1.53, 8.07, 5.75], [0.85, 8.55, 3.44], [1.28, 7.53, 0.73], [3.5, 9.71, 4.27], [6.43, 10.45, 8.21], [5.57, 3.09, 4.79], [3.69, 10.72, 9.96], [3.53, 9.04, 1.93], [7.38, 2.09, 6.92], [8.52, 5.95, 5.39], [8.31, 0.88, 0.91], [0.49, 4.51, 0.99], [3.47, 1.48, 3.54], [8.73, 4.03, 0.13], [0.51, 2.12, 7.75]]}}, "density": {"method": "It's an input.", "g_per_cm3": 2.01}, "pressure": {"method": "The static pressure at that density, in r²SCAN+rVV10 by our DFT code.", "known_error": "It was within 1.5 GPa of VASP's in 19 films. It depends on the quench, and isn't a prediction of a deposited film's stress.", "gpa": 0.4}, "thermal_conductivity": {"method": "Calculated by the harmonic theory of Allen and Feldman, in r²SCAN+rVV10 without spin, by our plane-wave PAW DFT code. That relaxed the cell's atoms again at its volume, to 0.003 eV/Å, and found its force constants by perturbation theory, at 500 eV and the k-point (¼, ¼, ¼). They were interpolated to 4×4×4 wavevectors, with the long-ranged forces of the Born charges. A mode's diffusivity sums its couplings to the others by the heat flux, and we gave that sum's delta function a Gaussian's standard deviation of 1.8 meV, which is four spacings of the lower half of the modes. The modes have Bose–Einstein statistics, and the structure is frozen at every temperature. Anharmonicity, the long free paths of sound waves, any electrons' heat and a film's interfaces are left out.", "known_error": "It failed its check, and can read far too low. For 17 films of silicon nitride, silicon and carbon at room temperature, it gave a median 0.7 of the measured value, and 0.4 to 1.0 for eight in ten. It told them apart no better than one constant does. Hydrogenated silicon came out at a third of the measured value, and a bulk diamond-like carbon at under a tenth. Three carbon films read 0.8 to 1.5 at room temperature, and 0.4 to 0.9 at 100 K.", "at_300_k_w_per_m_k": 0.756, "along_x_y_and_z_at_300_k_w_per_m_k": [0.738, 0.777, 0.754], "by_temperature_w_per_m_k": {"100 K": 0.324, "150 K": 0.483, "200 K": 0.601, "250 K": 0.689, "300 K": 0.756, "400 K": 0.848, "500 K": 0.904, "600 K": 0.939}}, "dielectric_response": {"method": "Perturbation theory in r²SCAN+rVV10 by our DFT code, on a shifted 2×2×2 mesh, with the ions' part from the harmonic modes at Γ. One soft mode can dominate that part in a cell.", "known_error": "These weren't checked against measurements, and defect levels in a quenched cell's gap can inflate them. In 16 cells the electronic constant was a median 7% above that of a method in VASP, and the static one 11%.", "electronic_dielectric_constant": 3.56, "static_dielectric_constant": 5.38, "mean_born_charges_e": {"C": -1.05, "H": 0.08, "N": -2.16, "Si": 2.73}}, "notes_on_the_results": {"remarks": ["The cells together hold free molecules, which a real film might lose: 4 CH4."]}, "run_times": ["r²SCAN+rVV10 relaxation, perturbation theory with a field and Allen–Feldman sums in our DFT code (140 atoms): 861 s on 16 vCPUs (AMD EPYC)."]}